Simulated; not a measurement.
{"formula": "YbGa4", "space_group": "C2/m", "property": "shifts of the vibrations at Γ with pressure", "method": {"name": "harmonic modes at Γ, from force constants by perturbation theory in r²SCAN, in cells with 2% less and more volume, with the shape and atoms relaxed", "program": "The DFT code, with our own scripts for the modes and their slopes", "known_error": "In our only test on a metal, Sb, the slope was nearly twice the measured one, while in 14 insulators without moments, half of 62 measured slopes, all under 10 cm⁻¹ per GPa, were met within 0.4."}, "notes": ["A Grüneisen parameter is −d ln ν/d ln V, and a slope is that times the frequency over the bulk modulus, both at zero pressure and 0 K.", "Under 50 cm⁻¹ neither a Grüneisen parameter nor a slope counts as a value, since a small error in the forces can change them much.", "In our tests, two codes' Grüneisen parameters differed by up to 0.15 for lines above 170 cm⁻¹, and mostly by up to 0.4 for those from 90 to 150, and none under 90 was compared. For a line near 90 cm⁻¹ that pressure softens fast, they were −5.9 and −4.4.", "In our tests on 20 non-magnetic metals in r²SCAN, 1.5 times the k-points along each axis changed the highest line's Grüneisen parameter by 3% or less in 18, and by 10 and 14% in the other two.", "The cell's angles change too, so the axes' changes needn't add up to the volume's.", "The k-points can move a metal's low modes far: in our tests a denser mesh raised one by half in one metal, and made a large imaginary one real in another.", "The values leave out spin–orbit coupling.", "The remaining notes are on the crystal's structure and ground state.", "r²SCAN binds trivalent Yb too weakly, by about 0.6 eV for each Yb atom beyond its usual error, and divalent YbCl₂ by 0.4, in our tests against measurement. It also puts Yb's filled 4f levels too high, which narrows the gap of a compound of divalent Yb or closes it."], "caution": "Some of these results are doubtful; see the notes after them.", "values": {"highest_mode_slope_cm-1_per_GPa": 6.0, "highest_mode_gruneisen_parameter": 1.52, "least_gruneisen_parameter_of_modes_from_50_cm-1": 1.28, "modes": [{"frequency_cm-1": 30, "symmetry": "Bg", "allowed_in": "Raman", "gruneisen_parameter": null, "slope_cm-1_per_GPa": null, "kinetic_energy_and_motion": "Ga 100%"}, {"frequency_cm-1": 50, "symmetry": "Ag", "allowed_in": "Raman", "gruneisen_parameter": null, "slope_cm-1_per_GPa": null, "kinetic_energy_and_motion": "Ga 100%"}, {"frequency_cm-1": 65, "symmetry": "Bu", "allowed_in": "infrared", "gruneisen_parameter": 2.9, "slope_cm-1_per_GPa": 2.9, "kinetic_energy_and_motion": "Yb 61%, Ga 39%"}, {"frequency_cm-1": 72, "symmetry": "Au", "allowed_in": "infrared", "gruneisen_parameter": 2.8, "slope_cm-1_per_GPa": 3.0, "kinetic_energy_and_motion": "Yb 61%, Ga 39%"}, {"frequency_cm-1": 72, "symmetry": "Bu", "allowed_in": "infrared", "gruneisen_parameter": 3.2, "slope_cm-1_per_GPa": 3.4, "kinetic_energy_and_motion": "Yb 61%, Ga 39%"}, {"frequency_cm-1": 137, "symmetry": "Bg", "allowed_in": "Raman", "gruneisen_parameter": 1.4, "slope_cm-1_per_GPa": 3.0, "kinetic_energy_and_motion": "Ga 100%"}, {"frequency_cm-1": 173, "symmetry": "Bu", "allowed_in": "infrared", "gruneisen_parameter": 1.7, "slope_cm-1_per_GPa": 4.5, "kinetic_energy_and_motion": "Ga 99%"}, {"frequency_cm-1": 174, "symmetry": "Au", "allowed_in": "infrared", "gruneisen_parameter": 1.74, "slope_cm-1_per_GPa": 4.6, "kinetic_energy_and_motion": "Ga 99%"}, {"frequency_cm-1": 200, "symmetry": "Bu", "allowed_in": "infrared", "gruneisen_parameter": 1.28, "slope_cm-1_per_GPa": 3.9, "kinetic_energy_and_motion": "Ga 99%"}, {"frequency_cm-1": 205, "symmetry": "Bg", "allowed_in": "Raman", "gruneisen_parameter": 1.67, "slope_cm-1_per_GPa": 5.2, "kinetic_energy_and_motion": "Ga 100%"}, {"frequency_cm-1": 207, "symmetry": "Ag", "allowed_in": "Raman", "gruneisen_parameter": 1.72, "slope_cm-1_per_GPa": 5.4, "kinetic_energy_and_motion": "Ga 100%"}, {"frequency_cm-1": 260, "symmetry": "Ag", "allowed_in": "Raman", "gruneisen_parameter": 1.52, "slope_cm-1_per_GPa": 6.0, "kinetic_energy_and_motion": "Ga 100%"}], "bulk_modulus_GPa": 66, "percent_change_of_axes_for_1_percent_of_volume": {"a": 0.37, "b": 0.35, "c": 0.32}}, "structure": {"cell": {"a": 6.074, "b": 6.045, "c": 6.025, "beta": 119.03}, "sites": [["Yb", "2a", 0, 0, 0], ["Ga", "4h", 0, 0.2313, 0.5], ["Ga", "4i", 0.4056, 0, 0.7702]], "relaxed_in": "r²SCAN", "starting_structure": "a measured one from the Crystallography Open Database"}, "ground_state": {"method": "r²SCAN", "program": "dft", "energy_above_hull_meV_per_atom": 0, "magnetic_order": "none"}, "notes_on_the_results": {"notes": ["If it's really a metal, free electrons largely hide the infrared lines.", "A separate calculation of its harmonic spectrum, by frozen waves, found no imaginary mode at its own wavevectors.", "The remaining notes are on the crystal's structure and ground state.", "Spin–orbit coupling takes the ground state's density of states at the Fermi level from 0.24 to 0.37 per eV per atom."]}, "run_times": {"this_property": ["r²SCAN relaxation in a fixed cell, 9 runs (5 atoms, 896 k-points): from 9 s (1 step) to 34 s (4 steps) on 16 vCPUs (Intel Xeon), summing to 3.0 min.", "r²SCAN DFPT Γ-point phonons with their ground state, 3 runs (5 atoms, 896 k-points): 5.0 to 16 min each on 16 vCPUs, summing to 30 min.", "Together these used 8.9 vCPU-hours."]}}